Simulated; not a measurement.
{"formula": "Ta3VMo4", "space_group": "P4/mmm", "property": "Bader charges", "method": {"name": "r²SCAN, with Bader's analysis of the density", "program": "our DFT code", "known_error": "In our tests on over 100 crystals, our DFT code's and VASP's mean charges of an element differed by 0.01 e in the median, and by about 0.3 e at most, in perchlorates, where our DFT code's match a calculation with all the electrons."}, "notes": ["A Bader charge is not an oxidation state: in a salt it's usually smaller, and in an alloy it also counts how the atoms share the space.", "Our own script averages the atoms' charges, and gives any maximum of the density on a bond between two like atoms of a non-metal or metalloid to those atoms.", "Electrons between the atoms, as in an electride, count as an atom's unless the density has a maximum there.", "The values leave out spin–orbit coupling."], "values": {"mean_charges_e": {"Ta": 0.55, "V": 0.67, "Mo": -0.58}, "mean_basin_volumes_Å3": {"Ta": 15.4, "V": 11.2, "Mo": 17.8}}, "structure": {"cell": {"a": 3.182, "c": 12.708}, "sites": [["Ta", "1a", 0, 0, 0], ["Ta", "2g", 0, 0, 0.2543], ["V", "1b", 0, 0, 0.5], ["Mo", "2h", 0.5, 0.5, 0.1277], ["Mo", "2h", 0.5, 0.5, 0.3825]], "relaxed_in": "r²SCAN", "starting_structure": "a calculated one from the Alexandria database"}, "ground_state": {"method": "r²SCAN", "program": "our DFT code", "energy_above_hull_meV_per_atom": 34, "magnetic_order": "none"}, "run_times": {"this_property": ["Our DFT code, r²SCAN single point with Bader charges (8 atoms, 676 k-points): 33 s on 4 vCPUs (AMD EPYC)."]}}